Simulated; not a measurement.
{"formula": "Cu5O2(PO4)2", "space_group": "P-1", "property": "altermagnetism and spin splitting", "method": {"name": "r²SCAN", "program": "dft", "known_error": "Its classing of a given order agreed with a second analysis for all 137 antiferromagnets in our tests, so it is as sure as the calculated order and structure."}, "notes": ["In the calculated order, spins are parallel out to 2.98 Å, and opposed in all of the Cu2–Cu2 pairs at 3.02 Å and in none of the Cu3–Cu3 pairs at 3.02 Å. An element's sites are numbered as they come in the structure. The real crystal's pattern can be another.", "The remaining notes are on the crystal's structure and ground state.", "r²SCAN can choose the wrong magnetic order, or give one to a crystal that really has none."], "caution": "The crystal's structure or ground state is in some doubt; see the notes after the results.", "structure": {"cell": {"a": 5.242, "b": 5.263, "c": 7.628, "alpha": 82.73, "beta": 89.67, "gamma": 68.25}, "sites": [["Cu", "1a", 0, 0, 0], ["Cu", "2i", 0.1182, 0.7497, 0.6381], ["Cu", "2i", 0.2845, 0.3824, 0.0545], ["P", "2i", 0.4505, 0.844, 0.2893], ["O", "2i", 0.0475, 0.6829, 0.8848], ["O", "2i", 0.1889, 0.8989, 0.3988], ["O", "2i", 0.3032, 0.3765, 0.6112], ["O", "2i", 0.3782, 0.7524, 0.1128], ["O", "2i", 0.4929, 0.8901, 0.7599]], "relaxed_in": "r²SCAN", "starting_structure": "a measured one from the Crystallography Open Database"}, "values": {"is_altermagnet": false, "largest_spin_moment_within_a_sphere_μB": 0.65}, "ground_state": {"method": "r²SCAN", "program": "dft", "energy_above_hull_meV_per_atom": 6, "magnetic_order": "antiferromagnetic"}, "notes_on_the_results": {"notes": ["It isn't an altermagnet, since a translation takes one spin's atoms to the other's, which makes the two spins' bands the same at every k-point. None of the orders that were searched is one.", "The remaining notes are on the crystal's structure and ground state.", "Without a U, the gap in r²SCAN of a compound with moments on an open d shell can be several times too narrow."]}}